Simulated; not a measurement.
{"series": "AlN with 8 Lu on cation sites, in a cell of 48 formula units, as a film", "what_changes": "the strain", "about": "These values are gathered from the members' own records, and the series may have further members that aren't given here. A pair of members is compared in the methods that have both. The methods disagree on it if two put it in opposite orders, each by more than any stated margin, and it's otherwise too close to tell if one is within that margin. Signs are counted likewise. A percentage is null where the mean size is within the margin. Agreement between methods doesn't show that they're right.", "quantities": [{"quantity": "the wurtzite phase's gap, in eV", "methods_and_checks": ["DFT, from structures that the learned potential PET-MAD proposed. Each semilocal functional has its own relaxations, and any other method is a single point on those of r²SCAN+rVV10. A film is a bulk cell, strained from its own composition's stress-free wurtzite phase. The gap counts a defect's level. The nearest checks against measurements follow. The HSE06 gap, against AlScN, AlBN, AlYN and ZnMgO films: 12% off on 13 values (mark 10%); the changes are 39% off; 7 of 8 go the right way. This missed our marks."], "members": [{"member": "-3%", "r²SCAN+rVV10": 4.3, "r²SCAN": 4.32, "PBEsol": 3.63, "LDA": 3.87, "HSE06": 5.07}, {"member": "-2%", "r²SCAN+rVV10": 4.27, "r²SCAN": 4.29, "PBEsol": 3.61, "LDA": 3.85, "HSE06": 5.04}, {"member": "-1%", "r²SCAN+rVV10": 4.22, "r²SCAN": 4.23, "PBEsol": 3.57, "LDA": 3.81, "HSE06": 4.98}, {"member": "0%", "r²SCAN+rVV10": 4.15, "r²SCAN": 4.17, "PBEsol": 3.51, "LDA": 3.75, "HSE06": 4.92}, {"member": "1%", "r²SCAN+rVV10": 4.04, "r²SCAN": 4.05, "PBEsol": 3.38, "LDA": 3.62, "HSE06": 4.78}, {"member": "2%", "r²SCAN+rVV10": 3.84, "r²SCAN": 3.86, "PBEsol": 3.18, "LDA": 3.42, "HSE06": 4.57}, {"member": "3%", "r²SCAN+rVV10": 3.63, "r²SCAN": 3.66, "PBEsol": 2.98, "LDA": 3.21, "HSE06": 4.37}], "agreement": {"margin": 0.03, "all methods": {"on_each_member's_sign": {"agree": 7, "disagree": 0}, "on_each_pair's_order": {"agree": 20, "disagree": 0, "too_close_to_tell": 1}}, "r²SCAN against r²SCAN+rVV10": {"on_each_member's_sign": {"agree": 7, "disagree": 0}, "on_each_pair's_order": {"agree": 20, "disagree": 0, "too_close_to_tell": 1}, "mean_difference": 0.0186, "mean_absolute_difference_as_percent_of_the_mean_size": 0.5, "mean_absolute_difference_in_changes_between_members_as_percent_of_their_mean_size": 2.6}, "PBEsol against r²SCAN+rVV10": {"on_each_member's_sign": {"agree": 7, "disagree": 0}, "on_each_pair's_order": {"agree": 20, "disagree": 0, "too_close_to_tell": 1}, "mean_difference": -0.656, "mean_absolute_difference_as_percent_of_the_mean_size": 16.1, "mean_absolute_difference_in_changes_between_members_as_percent_of_their_mean_size": 3.9}, "LDA against r²SCAN+rVV10": {"on_each_member's_sign": {"agree": 7, "disagree": 0}, "on_each_pair's_order": {"agree": 20, "disagree": 0, "too_close_to_tell": 1}, "mean_difference": -0.417, "mean_absolute_difference_as_percent_of_the_mean_size": 10.3, "mean_absolute_difference_in_changes_between_members_as_percent_of_their_mean_size": 3.6}, "HSE06 against r²SCAN+rVV10": {"on_each_member's_sign": {"agree": 7, "disagree": 0}, "on_each_pair's_order": {"agree": 20, "disagree": 0, "too_close_to_tell": 1}, "mean_difference": 0.754, "mean_absolute_difference_as_percent_of_the_mean_size": 18.6, "mean_absolute_difference_in_changes_between_members_as_percent_of_their_mean_size": 6.9}}}, {"quantity": "the barrier to uniform reversal by the layered hexagonal structure, in meV per formula unit", "methods_and_checks": ["DFT, from structures that the learned potential PET-MAD proposed. Each semilocal functional has its own relaxations, and any other method is a single point on those of r²SCAN+rVV10. A film is a bulk cell, strained from its own composition's stress-free wurtzite phase. A barrier is its top over the starting state, so it leaves out the larger climb from any lower structure on the way. Barriers have no measured values. The nearest checks against measurements follow, for r²SCAN+rVV10. The steepest slope of a uniform reversal's energy against its polarisation, in stress-free cells, against alloy films' coercive fields: 4.0 times as large on 9 values (mark 50%). This missed our marks. In clamped AlScN it's 6 times. Films switch by nuclei and moving walls. That slope's relative changes, against those of coercive fields: the changes are 39% off; 12 of 14 go the right way. This met our marks."], "members": [{"member": "-3%", "r²SCAN+rVV10": 618.0, "r²SCAN": 612.8, "PBEsol": 578.2, "LDA": 596.0, "HSE06": 614.5}, {"member": "-2%", "r²SCAN+rVV10": 536.3, "r²SCAN": 537.0, "PBEsol": 493.8, "LDA": 507.0, "HSE06": 537.9}, {"member": "-1%", "r²SCAN+rVV10": 456.0, "r²SCAN": 459.3, "PBEsol": 413.8, "LDA": 422.9, "HSE06": 460.2}, {"member": "0%", "r²SCAN+rVV10": 381.4, "r²SCAN": 386.7, "PBEsol": 340.2, "LDA": 345.8, "HSE06": 387.4}, {"member": "1%", "r²SCAN+rVV10": 312.9, "r²SCAN": 319.7, "PBEsol": 273.2, "LDA": 275.8, "HSE06": 320.3}, {"member": "2%", "r²SCAN+rVV10": 250.1, "r²SCAN": 257.9, "PBEsol": 212.2, "LDA": 212.2, "HSE06": 258.6}, {"member": "3%", "r²SCAN+rVV10": 192.1, "r²SCAN": 200.6, "PBEsol": 156.6, "LDA": 154.5, "HSE06": 201.7}], "agreement": {"margin": 2.0, "all methods": {"on_each_member's_sign": {"agree": 7, "disagree": 0}, "on_each_pair's_order": {"agree": 21, "disagree": 0}}, "r²SCAN against r²SCAN+rVV10": {"on_each_member's_sign": {"agree": 7, "disagree": 0}, "on_each_pair's_order": {"agree": 21, "disagree": 0}, "mean_difference": 3.89, "mean_absolute_difference_as_percent_of_the_mean_size": 1.4, "mean_absolute_difference_in_changes_between_members_as_percent_of_their_mean_size": 3.0}, "PBEsol against r²SCAN+rVV10": {"on_each_member's_sign": {"agree": 7, "disagree": 0}, "on_each_pair's_order": {"agree": 21, "disagree": 0}, "mean_difference": -39.8, "mean_absolute_difference_as_percent_of_the_mean_size": 10.1, "mean_absolute_difference_in_changes_between_members_as_percent_of_their_mean_size": 1.6}, "LDA against r²SCAN+rVV10": {"on_each_member's_sign": {"agree": 7, "disagree": 0}, "on_each_pair's_order": {"agree": 21, "disagree": 0}, "mean_difference": -33.2, "mean_absolute_difference_as_percent_of_the_mean_size": 8.5, "mean_absolute_difference_in_changes_between_members_as_percent_of_their_mean_size": 3.4}, "HSE06 against r²SCAN+rVV10": {"on_each_member's_sign": {"agree": 7, "disagree": 0}, "on_each_pair's_order": {"agree": 21, "disagree": 0}, "mean_difference": 4.83, "mean_absolute_difference_as_percent_of_the_mean_size": 1.5, "mean_absolute_difference_in_changes_between_members_as_percent_of_their_mean_size": 2.8}}}, {"quantity": "the barrier on the lowest free path found, in meV per formula unit", "methods_and_checks": ["DFT, from structures that the learned potential PET-MAD proposed. Each semilocal functional has its own relaxations, and any other method is a single point on those of r²SCAN+rVV10. A film is a bulk cell, strained from its own composition's stress-free wurtzite phase. A barrier is its top over the starting state, so it leaves out the larger climb from any lower structure on the way. On a free path the rows of atoms needn't reverse in step, so its barrier depends on the cell's size. The main method is r²SCAN+rVV10. The other methods have only the saddle that is highest in the main one. Barriers have no measured values. The nearest checks against measurements follow, for r²SCAN+rVV10. The steepest slope of a uniform reversal's energy against its polarisation, in stress-free cells, against alloy films' coercive fields: 4.0 times as large on 9 values (mark 50%). This missed our marks. In clamped AlScN it's 6 times. Films switch by nuclei and moving walls. That slope's relative changes, against those of coercive fields: the changes are 39% off; 12 of 14 go the right way. This met our marks."], "members": [{"member": "-3%", "r²SCAN+rVV10": 83.6, "r²SCAN": 78.8, "PBEsol": 81.6, "LDA": 85.8, "HSE06": 76.9}, {"member": "-2%", "r²SCAN+rVV10": 78.7, "r²SCAN": 72.2, "PBEsol": 80.1, "LDA": 85.1, "HSE06": 67.7}, {"member": "-1%", "r²SCAN+rVV10": 74.8, "r²SCAN": 69.3, "PBEsol": 74.3, "LDA": 78.6, "HSE06": 66.2}, {"member": "0%", "r²SCAN+rVV10": 77.0, "r²SCAN": 73.0, "PBEsol": 75.2, "LDA": 78.9, "HSE06": 72.0}, {"member": "1%", "r²SCAN+rVV10": 72.3, "r²SCAN": 69.6, "PBEsol": 69.7, "LDA": 72.6, "HSE06": 68.7}, {"member": "2%", "r²SCAN+rVV10": 67.0, "r²SCAN": 64.6, "PBEsol": 64.4, "LDA": 66.9, "HSE06": 63.8}, {"member": "3%", "r²SCAN+rVV10": 61.9, "r²SCAN": 59.9, "PBEsol": 58.9, "LDA": 60.9, "HSE06": 59.4}], "agreement": {"margin": 2.0, "all methods": {"on_each_member's_sign": {"agree": 7, "disagree": 0}, "on_each_pair's_order": {"agree": 15, "disagree": 2, "too_close_to_tell": 4}}, "r²SCAN against r²SCAN+rVV10": {"on_each_member's_sign": {"agree": 7, "disagree": 0}, "on_each_pair's_order": {"agree": 19, "disagree": 0, "too_close_to_tell": 2}, "mean_difference": -3.99, "mean_absolute_difference_as_percent_of_the_mean_size": 5.4, "mean_absolute_difference_in_changes_between_members_as_percent_of_their_mean_size": 23.4}, "PBEsol against r²SCAN+rVV10": {"on_each_member's_sign": {"agree": 7, "disagree": 0}, "on_each_pair's_order": {"agree": 18, "disagree": 0, "too_close_to_tell": 3}, "mean_difference": -1.59, "mean_absolute_difference_as_percent_of_the_mean_size": 2.7, "mean_absolute_difference_in_changes_between_members_as_percent_of_their_mean_size": 19.5}, "LDA against r²SCAN+rVV10": {"on_each_member's_sign": {"agree": 7, "disagree": 0}, "on_each_pair's_order": {"agree": 18, "disagree": 0, "too_close_to_tell": 3}, "mean_difference": 1.93, "mean_absolute_difference_as_percent_of_the_mean_size": 3.0, "mean_absolute_difference_in_changes_between_members_as_percent_of_their_mean_size": 34.2}, "HSE06 against r²SCAN+rVV10": {"on_each_member's_sign": {"agree": 7, "disagree": 0}, "on_each_pair's_order": {"agree": 17, "disagree": 1, "too_close_to_tell": 3}, "mean_difference": -5.8, "mean_absolute_difference_as_percent_of_the_mean_size": 7.9, "mean_absolute_difference_in_changes_between_members_as_percent_of_their_mean_size": 42.3}}}, {"quantity": "the polarisation that reverses by the layered hexagonal structure, in μC/cm²", "methods_and_checks": ["DFT, from structures that the learned potential PET-MAD proposed. Each semilocal functional has its own relaxations, and any other method is a single point on those of r²SCAN+rVV10. A film is a bulk cell, strained from its own composition's stress-free wurtzite phase. The nearest checks against measurements follow, for r²SCAN+rVV10. The polarisation, against the remanent one of AlScN, AlBN, AlYN, AlGdN, GaScN and ZnMgO films: 7% off on 15 values (mark 10%); the changes are 37% off; 6 of 6 go the right way. This met our marks."], "members": [{"member": "-3%", "r²SCAN+rVV10": 137.9, "r²SCAN": 137.4, "PBEsol": 137.2, "LDA": 139.5}, {"member": "-2%", "r²SCAN+rVV10": 132.6, "r²SCAN": 132.2, "PBEsol": 131.9, "LDA": 134.0}, {"member": "-1%", "r²SCAN+rVV10": 127.3, "r²SCAN": 127.0, "PBEsol": 126.4, "LDA": 128.4}, {"member": "0%", "r²SCAN+rVV10": 121.9, "r²SCAN": 121.8, "PBEsol": 120.9, "LDA": 122.7}, {"member": "1%", "r²SCAN+rVV10": 116.5, "r²SCAN": 116.5, "PBEsol": 115.2, "LDA": 116.8}, {"member": "2%", "r²SCAN+rVV10": 111.0, "r²SCAN": 111.2, "PBEsol": 109.4, "LDA": 110.7}, {"member": "3%", "r²SCAN+rVV10": 105.5, "r²SCAN": 105.8, "PBEsol": 103.4, "LDA": 104.5}], "agreement": {"margin": 0.3, "all methods": {"on_each_member's_sign": {"agree": 7, "disagree": 0}, "on_each_pair's_order": {"agree": 21, "disagree": 0}}, "r²SCAN against r²SCAN+rVV10": {"on_each_member's_sign": {"agree": 7, "disagree": 0}, "on_each_pair's_order": {"agree": 21, "disagree": 0}, "mean_difference": -0.114, "mean_absolute_difference_as_percent_of_the_mean_size": 0.2, "mean_absolute_difference_in_changes_between_members_as_percent_of_their_mean_size": 2.6}, "PBEsol against r²SCAN+rVV10": {"on_each_member's_sign": {"agree": 7, "disagree": 0}, "on_each_pair's_order": {"agree": 21, "disagree": 0}, "mean_difference": -1.19, "mean_absolute_difference_as_percent_of_the_mean_size": 1.0, "mean_absolute_difference_in_changes_between_members_as_percent_of_their_mean_size": 4.2}, "LDA against r²SCAN+rVV10": {"on_each_member's_sign": {"agree": 7, "disagree": 0}, "on_each_pair's_order": {"agree": 21, "disagree": 0}, "mean_difference": 0.557, "mean_absolute_difference_as_percent_of_the_mean_size": 0.8, "mean_absolute_difference_in_changes_between_members_as_percent_of_their_mean_size": 7.9}}}]}